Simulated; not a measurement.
{"formula": "CsYMgSe3", "space_group": "Cmcm", "property": "orbital make-up of the electronic states", "method": {"name": "r²SCAN+rVV10, with Löwdin's projections of the states", "program": "our DFT code", "known_error": "In our tests on 61 crystals, our DFT code and VASP agreed within 0.05 eV on a centre and 1 point on a share nine times in ten, but another choice of orbitals often changes a share by 10 to 60% of itself, and typically moves a centre by 0.1 eV, or by 0.3 for an early metal's d and 0.7 for a metal's p."}, "notes": ["Our DFT code projects the states on free atoms' orbitals, made orthogonal by Löwdin's method, and our own script averages over energy, so counts and shares are approximate.", "A shell's centre is the mean energy of the middle 80% of its filled states, over all its element's atoms, and its marks are the means around their 10% and 90% points. Its count includes its share of the bonds, so a formally empty shell has one too.", "Energies are from the valence-band top, and states are counted down to −17 eV. A shell may have gaps between its marks, so its centre is a mean and needn't be a level. Weight in a distant band can pull a mark far out, and the centre too.", "The shares of the highest filled and the lowest empty state are means over any states that are degenerate with them. Those within 0.3 eV can differ, since a flatter band nearby can outweigh that state.", "The rest of the states lies in shells that aren't named, such as most elements' outer s, or in no orbital, as between the atoms. Most metals' empty p shells aren't projected on, so their neighbours' counts and shares take in part of that weight.", "The empty d shell of Cs isn't projected on, so the other atoms' shares take in part of that weight.", "The d shell of Y is wide enough to take in part of the neighbours' states, so its weight in the filled states can be too high.", "These states are calculated without spin–orbit coupling, which would split Cs 5p and Se 4p.", "The remaining notes are on the crystal's structure and ground state.", "The gap in r²SCAN+rVV10 is typically 20 to 30% too narrow, by our tests."], "values": {"filled_shells": {"Cs 5p": {"electrons_per_atom": 6.0, "centre_eV": -7.7, "lower_mark_eV": -8.0, "upper_mark_eV": -7.5}, "Y 4d": {"electrons_per_atom": 1.8, "centre_eV": null, "lower_mark_eV": null, "upper_mark_eV": -1.0}, "Se 4p": {"electrons_per_atom": 5.0, "centre_eV": -1.48, "lower_mark_eV": -2.9, "upper_mark_eV": -0.4}}, "shares_within_0.3_eV_of_the_valence_band_top_percent": {"Se 4p": 96, "Y 4d": 1, "the rest": 3}, "shares_within_0.3_eV_of_the_conduction_band_bottom_percent": {"Y 4d": 80, "Se 4p": 5, "the rest": 15}, "shares_of_the_highest_filled_state_percent": {"Se 4p": 98, "the rest": 2}, "shares_of_the_lowest_empty_state_percent": {"Y 4d": 69, "Se 4p": 5, "the rest": 25}}, "structure": {"cell": {"a": 4.232, "b": 15.783, "c": 11.122}, "sites": [["Cs", "4c", 0, 0.2607, 0.25], ["Y", "4a", 0, 0, 0], ["Mg", "4c", 0, 0.5409, 0.25], ["Se", "4c", 0, 0.9468, 0.25], ["Se", "8f", 0, 0.381, 0.5522]], "relaxed_in": "r²SCAN+rVV10", "starting_structure": "a calculated one from the Alexandria database"}, "ground_state": {"method": "r²SCAN+rVV10", "program": "our DFT code", "energy_above_hull_meV_per_atom": 12, "magnetic_order": "none"}, "repeats": [{"of": "the analysis of the shells", "report": ["Where the record gives no value, any figure that this repeat has for it isn't a value either.", "Our own script projected VASP's r²SCAN+rVV10 states of our DFT code's structure on free atoms' orbitals, made orthogonal by Löwdin's method, so counts and shares are approximate.", "Filled states per atom, of the shells that this analysis covers, with their centre, and in brackets their mean energies around the 10% and the 90% mark: Cs 5p, 6.0 electrons at −7.70 eV (−7.98 to −7.54); Y 4d, 1.8 electrons at −2.58 eV (−10.44 to −0.97); Se 4p, 5.0 electrons at −1.47 eV (−2.91 to −0.41).", "Energies are from the valence-band top, and states are counted down to −17 eV. A shell may have gaps between its marks, and a little weight in a distant band can pull either one far out. The d shell of Y is wide enough to take in part of its neighbours' states, so its count can be too high.", "The highest energy at which Cs 5p holds most of the states is −7.45 eV, and the next band begins 3.60 eV above that."]}, {"of": "the analysis of the band edges", "report": ["Where the record gives no value, any figure that this repeat has for it isn't a value either.", "Our own script projected VASP's r²SCAN+rVV10 states of our DFT code's structure on free atoms' orbitals, made orthogonal by Löwdin's method, so counts and shares are approximate.", "States within 0.3 eV of the valence-band top: 96% Se 4p, 1% Y 4d and 3% in other orbitals. The highest filled state itself is 98% Se 4p.", "States within 0.3 eV of the conduction-band bottom: 80% Y 4d, 5% Se 4p and 15% in other orbitals. The lowest empty state itself is 69% Y 4d, 5% Se 4p and 26% in other orbitals.", "The analysis covers only Y 4d and Se 4p, so any other shell, such as the s of Cs, Y and Mg, counts among the other orbitals, however large its part."]}], "notes_on_the_results": {"notes": ["Part of Y 4d lies far down, among the s bands, which pull its lower mark down to −10.5 eV, and can pull its centre too, which comes out at −2.60 eV, so neither is given as a value.", "The highest energy at which Cs 5p holds most of the states is −7.42 eV, and the next band begins 3.55 eV above that."]}, "run_times": {"this_property": ["Our DFT code, r²SCAN+rVV10 single point with density of states (12 atoms, 108 k-points, 980-point k-mesh for the density of states): 31 s on 16 vCPUs (AMD EPYC)."]}}